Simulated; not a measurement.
{"formula": "ScNi5Al7", "space_group": "Imm2", "property": "optical response and colour of a metal", "method": {"name": "r²SCAN", "program": "dft", "known_error": "In our tests on 21 metals, its reflectance near 633 nm missed the measured one by 4 percentage points in the median, but by 19 to 28 in copper, TiN and AuAl₂, and in an earlier test by 38 in VN."}, "notes": ["The spectrum is that of independent particles, without local fields or spin–orbit coupling. The free electrons' damping isn't calculated, but taken as 0.1 eV. The transitions between bands are smeared by 0.1 eV, and their lifetimes, which would smooth peaks and dips, are left out.", "A reflectance is a flat surface's at normal incidence, and the colour is that of its mirror reflection in daylight. They and ε are means over polarisations. The film is free-standing and has that mean ε, and the sunlight is AM1.5G. The sphere is far smaller than the wavelength, and a value for a range is a mean over photon energy. The dip is the lowest clear local minimum from 390 to 750 nm, and its place is only rough.", "The lowest plasmon is taken as the first energy at which ε₁ rises through zero with an ε₂ under 2, or under 5 if that zero is sharp. The strongest peak of energy loss can lie far higher. Over 8 eV ε₁ often grazes zero, so the plasmon can be many eV wide, and another zero could have counted. Its energy hasn't been tested against measurement."], "values": {"unscreened_plasma_energy_of_free_electrons_eV": 2.85, "least_unscreened_plasma_energy_over_polarisations_eV": 2.28, "polarisation_of_plasmon_and_onset": "along c", "lowest_plasmon_eV": 17.47, "interband_onset_eV": null, "reflectance_percent": {"450 nm": 50, "550 nm": 50, "633 nm": 51, "650 nm": 53}, "permittivity_at_633_nm": {"ε1": -0.87, "ε2": 16}, "dip_in_reflectance": {"wavelength_nm": 400, "reflectance_percent": 46}, "interband_ε2": {"0.5 eV": 105, "0.75 eV": 69, "1 eV": 48, "1.25 eV": 33, "1.5 eV": 24, "2 eV": 16, "3 eV": 14, "5 eV": 10}, "plasmonic_quality_−ε1/ε2_at_633_nm": 0.05, "colour_CIELAB": {"L*": 76, "a*": 0, "b*": 0, "C*": 0}, "sunlight_absorbed_by_an_opaque_piece_percent": 41, "daylight_through_a_10_nm_film_percent": 26, "width_of_hyperbolic_range_eV": 0.0, "absorption_of_a_small_sphere_in_water_um2_per_um3": {"400 to 700 nm": 15, "700 to 1350 nm": 5.1}, "mean_interband_ε2_from_800_to_2500_nm": 52}, "structure": {"cell": {"a": 4.908, "b": 8.495, "c": 8.335}, "sites": [["Sc", "2a", 0, 0, 0], ["Ni", "2b", 0, 0.5, 0.2725], ["Ni", "8e", 0.2483, 0.2594, 0.7484], ["Al", "2a", 0, 0, 0.3465], ["Al", "2a", 0, 0, 0.667], ["Al", "2b", 0, 0.5, 0.7254], ["Al", "4d", 0, 0.2972, 0.4888], ["Al", "4d", 0, 0.3425, 0.0147]], "relaxed_in": "r²SCAN", "starting_structure": "a calculated one from the Alexandria database"}, "ground_state": {"method": "r²SCAN", "program": "dft", "energy_above_hull_meV_per_atom": 60, "magnetic_order": "none"}, "notes_on_the_results": {"notes": ["The free electrons' plasma energy is 2.85 eV (2.3 along a, 2.3 along b and 3.7 along c). The plasmon is given for light polarised along c, where the crystal conducts best. That polarisation's ε₁ first rises through zero at 2.02 eV, but with an ε₂ of 18 that is too damped to count as a plasmon. The lowest zero that is sharp, or has little loss, is the plasmon at 17.47 eV.", "For light polarised along c, the ε₂ of the transitions between bands is already over 1 at 0.3 eV, the lowest energy that is looked at, so no onset is given. A clear window, in which it stays under 1 just above the plasmon, is looked for only where the plasmon lies under 5 eV.", "At 633 nm, by axis, ε is 1.0 + 14i along a, −1.9 + 17i along b and −1.7 + 17i along c. Depending on the polarisation, it reflects 46% along a, 53% along b and 53% along c, a contrast of 7 points.", "The absorption of a small sphere of it in water has no strong, clear peak between 0.5 and 5 eV, but rises to 53 μm² per μm³ by 5 eV. The sphere's plasmon needs ε₁ near −3.5 and a small ε₂.", "From 2.24 eV to 3.85 eV, ε₁ is negative for one polarisation and positive for another, and that is the widest of several such stretches. But to count as hyperbolic it has to be larger in size than ε₂ in both, and no such range is 0.05 eV wide. Within that stretch it comes nearest at 2.84 eV, where ε is 3.5 + 15i along a, −1.2 + 14i along b and −3.6 + 16i along c."]}, "run_times": {"this_property": ["r²SCAN single point with independent-particle optics (13 atoms, 360 k-points, 147 bands, k·p interpolation between the k-points): 3.0 min on 4 vCPUs (AMD EPYC)."]}}